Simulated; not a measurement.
{"formula": "RbAlThS4", "space_group": "P2_1/m", "property": "effective masses", "method": {"name": "r²SCAN+rVV10 without spin–orbit coupling or phonons, as the bare bands' conductivity masses, averaged over each edge's carriers at 300 K", "program": "The DFT code and BoltzTraP2 26.3.1", "known_error": "We have no test on the bands of thorium, whose masses depend strongly on the functional."}, "notes": ["A carrier's mass is the harmonic mean over directions.", "The distance to the next band is the least at one k-point, among the states within 0.1 eV of the edge.", "In reality an actinide's 5f bands are much changed by spin–orbit coupling and by correlation, which are left out, so the figures for any edge that is made of them are only a rough guide.", "Coordinates of k are in the reciprocal axes of the conventional cell.", "The remaining notes are on the crystal's structure and ground state.", "The gap in r²SCAN+rVV10 is typically 20 to 30% too narrow, by our tests."], "values": {"electron_mass_mₑ": 1.5, "electron_masses_by_direction_mₑ": {"along b": 1.2, "at 18° from [10−1]": 1.2, "along [101]": 3.7}, "electron_density_of_states_mass_mₑ": 1.9, "effective_density_of_conduction_states_at_300_K_per_cm3": 6.6e+19, "conduction_bottom_at": "zone-boundary point k = (0.5, 0, 0)", "distance_to_the_next_conduction_band_eV": 0.35, "hole_mass_mₑ": 0.73, "hole_masses_by_direction_mₑ": {"along b": 0.27, "along a": 2.6, "normal to the ab plane": 20}, "hole_density_of_states_mass_mₑ": 1.8, "effective_density_of_valence_states_at_300_K_per_cm3": 6e+19, "valence_top_at": "Γ", "distance_to_the_next_valence_band_eV": 0.38}, "structure": {"cell": {"a": 6.573, "b": 6.613, "c": 8.991, "beta": 108.72}, "sites": [["Rb", "2e", 0.2349, 0.25, 0.4396], ["Al", "2e", 0.7199, 0.25, 0.8239], ["Th", "2e", 0.2664, 0.25, 0.9459], ["S", "2e", 0.9197, 0.25, 0.6685], ["S", "2e", 0.9312, 0.25, 0.075], ["S", "4f", 0.4878, 0.5069, 0.7934]], "relaxed_in": "r²SCAN+rVV10", "starting_structure": "a calculated one from the Alexandria database"}, "ground_state": {"method": "r²SCAN+rVV10", "program": "dft", "energy_above_hull_meV_per_atom": 51, "magnetic_order": "none"}, "run_times": {"this_property": ["r²SCAN+rVV10 single point with band energies, 5 runs (14 atoms, 24 k-points): from 13 s (bands at 53 k-points) to 40 s (bands at 320 k-points) on 16 vCPUs (Intel Xeon), summing to 1.8 min.", "r²SCAN+rVV10 single point with band energies (14 atoms, 24 k-points, bands at 1 k-point): 13 s on 4 vCPUs (Intel Xeon).", "BoltzTraP2, band interpolation and Boltzmann transport (14 atoms, 4 bands, 494 irreducible k-points): 5 s on 4 vCPUs (AMD EPYC).", "Together these used 30 vCPU-minutes."]}}